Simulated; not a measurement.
{"formula": "HfIn", "space_group": "C2/m", "property": "Bader charges", "method": {"name": "r²SCAN, with Bader's analysis of the density", "program": "our DFT code", "known_error": "In our tests on over 100 crystals, our DFT code's and VASP's mean charges of an element differed by 0.01 e in the median, and by about 0.3 e at most, in perchlorates, where our DFT code's match a calculation with all the electrons."}, "notes": ["A Bader charge is not an oxidation state: in a salt it's usually smaller, and in an alloy it also counts how the atoms share the space.", "Our own script averages the atoms' charges, and gives any maximum of the density on a bond between two like atoms of a non-metal or metalloid to those atoms.", "Electrons between the atoms, as in an electride, count as an atom's unless the density has a maximum there.", "The values leave out spin–orbit coupling."], "structure": {"cell": {"a": 11.281, "b": 3.232, "c": 5.274, "beta": 114.78}, "sites": [["Hf", "4i", 0.1271, 0, 0.4408], ["In", "4i", 0.3759, 0, 0.0577]], "relaxed_in": "r²SCAN", "starting_structure": "a calculated one from the Alexandria database"}, "values": {"mean_charges_e": {"Hf": 0.7, "In": -0.7}, "mean_basin_volumes_Å3": {"Hf": 19.3, "In": 24.4}}, "ground_state": {"method": "r²SCAN", "program": "our DFT code", "energy_above_hull_meV_per_atom": 53, "magnetic_order": "none"}, "notes_on_the_results": {"notes": ["The remaining notes are on the crystal's structure and ground state.", "The crystal lies 53 meV per atom above another structure of this formula, one built by analogy with a form of ZrIn, in space group P4/mmm."]}, "run_times": {"this_property": ["Our DFT code, r²SCAN single point with Bader charges (4 atoms, 3,000 k-points): 12 s on 16 vCPUs (AMD EPYC)."]}}